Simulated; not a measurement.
{"formula": "Ba12SrCa3", "space_group": "P4/mmm", "property": "relaxed structure and formation energy", "method": {"name": "r²SCAN", "program": "dft", "known_error": "On alloys and other crystals with few anions or none in our tests, it missed measured formation enthalpies by 0.05 eV per atom and volumes by 1.5% on average. Its competing phases and elements may have used any of our builds. Put on one zero, their energies agreed within 0.13 meV per atom in nine of ten, but about one magnetic run in fifty ended in another state."}, "notes": ["A learned potential took the relaxation's first steps, and DFT finished it. No distortion of lower symmetry was looked for, except any that an order of spins or orbitals brings, so the crystal may be unstable against one.", "The hull is built from a list of measured and predicted phases of these elements, in the same method. Most of those were relaxed by a learned potential and then loosely by DFT, which in a few left the potential's cell as it was.", "The states at the Fermi level are averaged over about 0.1 eV.", "A label such as Ba1 counts that element's sites, in the structure's order.", "The formation energy is relative to bcc Ba, fcc Sr (ferromagnetic in r²SCAN, unlike the real metal; the moments lower that metal by about 8 meV per Sr atom) and fcc Ca.", "Our list of phases has no other structure of this formula, so none was compared."], "caution": "Some of these results are doubtful; see the notes after them.", "values": {"formation_energy_eV_per_atom": 0.008, "energy_above_hull_meV_per_atom": 18, "cohesive_energy_eV_per_atom": 2.02, "band_gap_eV": 0.0, "states_at_fermi_level_per_eV_per_atom": 0.92, "unenhanced_sommerfeld_coefficient_mJ_per_K2_per_mol_of_atoms": 2.17, "density_g_per_cm3": 3.11, "volume_Å3_per_atom": 61.94, "magnetic_order": "ferromagnetic", "kind_of_order_is_decided_in_this_method": false, "net_moment_μB_per_formula_unit": 0.72, "dimensions_of_bonding": 3, "is_polar": false, "nearest_neighbours_Å": {"Ba–Ba": 4.29, "Ba–Ca": 4.3, "Ba–Sr": 4.37}, "neighbours": {"Ba1": "8 Ba at 4.37 Å and 4 Sr at 4.91 Å", "Ba2 and Ba3": "8 Ba at 4.29 to 4.31 Å", "Ba4": "8 Ba (2 at 4.29, 2 at 4.37 and 4 at 4.91 Å), 2 Ca at 4.30 Å and 2 Sr at 4.37 Å", "Ba5": "8 Ba (2 at 4.30, 2 at 4.31 and 4 at 4.91 Å) and 4 Ca at 4.30 Å", "Sr": "12 Ba (8 at 4.37 and 4 at 4.91 Å)", "Ca1 and Ca2": "8 Ba at 4.30 Å"}, "lowest_mixture_of_other_formulas": [{"formula": "Ba13Sr2", "space_group": "P-1", "share_of_atoms": 0.469, "formation_energy_eV_per_atom": -0.022, "structure_is_from": "Alexandria"}, {"formula": "Ba", "share_of_atoms": 0.344}, {"formula": "Ca", "share_of_atoms": 0.188}], "energy_above_that_mixture_meV_per_atom": 18}, "structure": {"cell": {"a": 6.94, "c": 20.576}, "sites": [["Ba", "1a", 0, 0, 0], ["Ba", "1b", 0, 0, 0.5], ["Ba", "2g", 0, 0, 0.2522], ["Ba", "4i", 0, 0.5, 0.1292], ["Ba", "4i", 0, 0.5, 0.3762], ["Sr", "1c", 0.5, 0.5, 0], ["Ca", "1d", 0.5, 0.5, 0.5], ["Ca", "2h", 0.5, 0.5, 0.2524]], "relaxed_in": "r²SCAN", "before_relaxation": {"source": "a calculated one from the Alexandria database", "space_group": "P4/mmm", "cell": {"a": 6.872, "c": 19.637}, "sites": [["Ba", "1a", 0, 0, 0], ["Ba", "1b", 0, 0, 0.5], ["Ba", "2g", 0, 0, 0.2525], ["Ba", "4i", 0, 0.5, 0.1299], ["Ba", "4i", 0, 0.5, 0.3763], ["Sr", "1c", 0.5, 0.5, 0], ["Ca", "1d", 0.5, 0.5, 0.5], ["Ca", "2h", 0.5, 0.5, 0.2523]]}}, "notes_on_the_results": {"notes": ["The relaxed crystal is itself among the listed phases, one from Alexandria.", "The magnetic order is undecided, since no order with opposed spins was tried. DFT often gives a metal weak moments that the real one lacks, so this one's may not be real."]}, "run_times": {"relaxation_and_ground_state": ["The learned potential PET-MAD, first guess at the structure, which DFT may not use (16 atoms): 11 s on 4 vCPUs (AMD EPYC).", "r²SCAN single point, 4 runs (16 atoms): from 22 s (32 k-points, light settings) to 1.9 min (32 k-points, spin-polarised, light settings) on 4 vCPUs (AMD EPYC), summing to 5.2 min.", "r²SCAN relaxation, 4 runs (16 atoms): from 21 s (256 k-points, 2 steps) to 2.6 min (50 k-points, spin-polarised, 7 steps) on 16 vCPUs (AMD EPYC), summing to 5.4 min.", "r²SCAN single point with band energies (16 atoms, 256 k-points, bands at 39 k-points, spin-polarised): 2.9 min on 16 vCPUs (AMD EPYC).", "Together these used 2.6 vCPU-hours."]}}